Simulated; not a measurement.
{"formula": "PuBr4", "space_group": "C2/m", "property": "electric field gradients and quadrupole couplings", "method": {"name": "r²SCAN+rVV10", "program": "dft", "known_error": "In our tests on 74 crystals, none a known magnet or with a U, 83 quadrupole couplings lay typically 10% from the measured ones, but small ones can be far off, and in four salts with nearly degenerate d orbitals Fe's Mössbauer splittings were mostly 1.6 to 3 times too large."}, "notes": ["The gradients are for atoms at rest. Vzz is the tensor's principal value of largest size. A coupling is the size of eQVzz/h, for the isotope's tabulated quadrupole moment Q (Stone, IAEA, INDC(NDS)-0833, 2021). A site's number counts its element's sites in the structure's order.", "Spin–orbit coupling is left out, which can move the gradients at and beside Pu. In our tests it moved some heavy elements' by next to nothing, and Bi's in Bi₂Se₃ by over half.", "The gradients are those of the magnetic state, whose order, uneven filling of the orbitals or slight distortion can give a site a gradient or an asymmetry that the structure's symmetry forbids. Where it makes a site's atoms differ, the largest is given. An NQR line leaves out the hyperfine field of that order, which would split it.", "The remaining notes are on the crystal's structure and ground state.", "A partly filled 5f shell has several states in r²SCAN, and a calculation can end in one that is up to 0.1 eV per atom above the lowest, with another gap and another ranking of the magnetic orders.", "r²SCAN puts the filled 5f levels of plutonium too high and the empty ones too low, so the real gap may be much wider than r²SCAN's, as it was by 1.5 to 2 eV in our tests of three dioxides.", "With spin–orbit coupling a gap in r²SCAN+rVV10 is usually too narrow, so it needn't be nearer the real one than the gap without.", "r²SCAN+rVV10 can choose the wrong magnetic order, or give one to a crystal that really has none."], "caution": "Some of these results are doubtful; see the notes after them.", "structure": {"cell": {"a": 11.152, "b": 8.826, "c": 6.796, "beta": 99.53}, "sites": [["Pu", "4i", 0.2027, 0, 0.4556], ["Br", "4i", 0.0602, 0, 0.7585], ["Br", "4i", 0.341, 0, 0.1748], ["Br", "8j", 0.135, 0.3009, 0.3068]], "relaxed_in": "r²SCAN+rVV10", "starting_structure": "a calculated one, made by putting other elements into a structure from the Materials Project or the Crystallography Open Database and relaxing it with the learned potential PET-OMat"}, "values": {"sites": {"Pu": {"Vzz_1e21_V_per_m2": null}, "Br1": {"Vzz_1e21_V_per_m2": -10.5, "asymmetry": 0.47, "Vzz_axis": "along b", "isotope": "79Br", "quadrupole_coupling_size_MHz": 78.6, "highest_NQR_line_MHz": 40.7}, "Br2": {"Vzz_1e21_V_per_m2": -7.7, "asymmetry": 0.7, "Vzz_axis": "at 76° to its shortest bond (to Pu)", "isotope": "79Br", "quadrupole_coupling_size_MHz": 57.5, "highest_NQR_line_MHz": 31.0}, "Br3": {"Vzz_1e21_V_per_m2": -13.6, "asymmetry": 0.77, "Vzz_axis": "at 87° to its shortest bond (to Pu)", "isotope": "79Br", "quadrupole_coupling_size_MHz": 102, "highest_NQR_line_MHz": 55.6}}}, "ground_state": {"method": "r²SCAN+rVV10", "program": "dft", "energy_above_hull_meV_per_atom": 28, "magnetic_order": "ferromagnetic", "kind_of_order_is_decided_in_this_method": false}, "notes_on_the_results": {"notes": ["In 10²¹ V/m², Vzz comes out as −15.2 (asymmetry 0.90) at Pu. That isn't given as a value, since the f shell may be partly filled, and this calculation can't be relied on for which of its orbitals are filled.", "By Löwdin's projections, Br1's p orbital along the axis of Vzz holds 1.79 electrons, and the two across it 1.71 each on average; Br2's p orbital along the axis of Vzz holds 1.78 electrons, and the two across it 1.70 each on average; Br3's p orbital along the axis of Vzz holds 1.81 electrons, and the two across it 1.69 each on average. These counts move charge from anions to cations, so they compare only between sites with like neighbours, and to about 0.03 electron. In our tests an imbalance of under 0.2 electron followed the gradient poorly.", "Where the asymmetry is near 1, Vzz's sign and axis say little.", "The remaining notes are on the crystal's structure and ground state.", "The crystal lies 28 meV per atom above another structure of this formula, one built by analogy with a form of ThBr₄, in space group C2/c.", "The ground state's moments on plutonium are the spins alone, without the orbital moments that spin–orbit coupling brings. The real moments on plutonium, and their order, may be quite different, or they may vanish.", "The magnetic order is undecided, since the lowest states are too close to rank with confidence.", "The gap depends on the order: in r²SCAN+rVV10 and on the same k-points, another state, with opposed spins and no net moment, has a gap that is 0.22 eV wider."]}, "run_times": {"this_property": ["r²SCAN+rVV10 single point with electric field gradients (10 atoms, 144 k-points, spin-polarised): 51 s on 16 vCPUs (Intel Xeon).", "r²SCAN+rVV10 single point (10 atoms, 144 k-points, spin-polarised): 74 s on 16 vCPUs (Intel Xeon).", "Together these used 33 vCPU-minutes."]}}